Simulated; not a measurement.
{"formula": "CeEuCoH6", "space_group": "F-43m", "property": "altermagnetism and spin splitting", "method": {"name": "r²SCAN", "program": "dft", "known_error": "Its classing of a given order agreed with a second analysis for all 137 antiferromagnets in our tests, so it is as sure as the calculated order and structure."}, "notes": ["These values belong to the calculated collinear order, which may well not be the real one, and another order would have others.", "The remaining notes are on the crystal's structure and ground state.", "r²SCAN leaves the 4f electron of trivalent Ce at the Fermi level, which can make an insulator a metal. A partly filled 4f shell has several states in r²SCAN, and a calculation can end in one that is up to 0.1 eV per atom above the lowest. r²SCAN can make the volume of a compound of divalent Eu 5% too small.", "r²SCAN puts europium's filled 4f states too high, so the real gap may be much wider than r²SCAN's.", "r²SCAN can choose the wrong magnetic order, or give one to a crystal that really has none.", "r²SCAN puts the magnetic metals Cr, Fe and Co too low in energy beside many of their compounds, so this crystal's energy above the hull may be too high."], "caution": "The crystal's structure or ground state is in some doubt; see the notes after the results.", "values": {"is_altermagnet": false, "largest_spin_moment_within_a_sphere_μB": 6.68}, "structure": {"cell": {"a": 7.24}, "sites": [["Ce", "4a", 0, 0, 0], ["Eu", "4b", 0.5, 0.5, 0.5], ["Co", "4c", 0.25, 0.25, 0.25], ["H", "24g", 0.017, 0.25, 0.25]], "relaxed_in": "r²SCAN", "starting_structure": "a calculated one, made by putting other elements into a structure from the Materials Project or the Crystallography Open Database and relaxing it with the learned potential PET-OMat"}, "ground_state": {"method": "r²SCAN", "program": "dft", "energy_above_hull_meV_per_atom": 17, "magnetic_order": "antiferromagnetic", "kind_of_order_is_decided_in_this_method": false}, "notes_on_the_results": {"notes": ["In the calculated order, Co spins are opposed in half of the Co–Co pairs at 5.12 Å and in all at 7.24 Å. In the calculated order, Ce and Eu spins are opposed in half of the Ce–Eu pairs at 3.62 Å and in half of the Ce–Ce pairs at 5.12 Å. The real crystal's pattern can be another.", "It isn't an altermagnet, since a translation takes one spin's atoms to the other's, which makes the two spins' bands the same at every k-point. None of the orders that were searched is one.", "The remaining notes are on the crystal's structure and ground state.", "The magnetic order is undecided, since the lowest states are too close to rank with confidence.", "In its magnetic order, a distortion strains the crystal by up to 0.5% and shifts atoms by up to 0.03 Å, which is averaged out in the structure that is given."]}}